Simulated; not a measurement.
{"formula": "Sr3CaSn4O12", "space_group": "Pm", "property": "Seebeck coefficient against doping and temperature", "of": {"carriers": "holes"}, "method": {"name": "Boltzmann equation at a constant relaxation time, on HSE06's bands with spin–orbit coupling, as our own script fitted them to its levels and r²SCAN's", "program": "The DFT code and BoltzTraP2 26.3.1", "known_error": "In our only tests with gaps over 1 eV in r²SCAN, on three oxides and TiCoSb, whose gaps reach 2.2 eV, it fell short of all 14 measured coefficients, typically by a third. Our checks add no k-points between the lines that a note describes, so a value can occasionally be off by several times what they show, above all where many bands cross near an edge, as in a supercell."}, "notes": ["Each mass is that of one parabolic band with as many holes and the same conductivity or Seebeck coefficient.", "The values without an axis are for grains of all orientations side by side. In so low a symmetry the axes are the conductivity's principal ones, which are found anew at each doping and temperature.", "While one sign of carrier conducts, the coefficient depends on how the relaxation time changes with energy, and not on its length. The second set of values has scattering in proportion to the density of states, which in doped crystals missed measurements by more, nearly always falling short, and sometimes had the wrong sign.", "Doping only moves the Fermi level in the static crystal's bands, which is crude at 10²¹ per cm³. Phonon drag and polarons are left out, and whether the crystal can be so doped or so heated isn't calculated.", "The remaining notes are on the crystal's structure and ground state.", "The gap in r²SCAN is typically 20 to 30% too narrow, by our tests."], "caution": "Some of these results are doubtful; see the notes after them.", "structure": {"cell": {"a": 5.672, "b": 8.047, "c": 5.721, "beta": 89.93}, "sites": [["Sr", "1a", 0, 0, 0], ["Sr", "1a", 0.4836, 0, 0.4932], ["Sr", "1b", 0.4975, 0.5, 0.5594], ["Ca", "1b", 0.9841, 0.5, 0.0738], ["Sn", "2c", 0.4922, 0.2523, 0.0279], ["Sn", "2c", 0.993, 0.2517, 0.5307], ["O", "1a", 0.5627, 0, 0.0372], ["O", "1a", 0.9206, 0, 0.5507], ["O", "1b", 0.0632, 0.5, 0.4916], ["O", "1b", 0.4007, 0.5, 0.0158], ["O", "2c", 0.2069, 0.2113, 0.244], ["O", "2c", 0.2836, 0.2151, 0.7393], ["O", "2c", 0.708, 0.288, 0.3127], ["O", "2c", 0.787, 0.299, 0.8224]], "relaxed_in": "r²SCAN", "starting_structure": "a calculated one from the Materials Project"}, "values": {"net_doping_per_cm3": [1e+18, 1e+19, 1e+20, 1e+21], "seebeck_coefficient_microvolt_per_K": {"300 K": [680, 482, 290, 126], "600 K": [775, 577, 380, 190], "900 K": [827, 629, 431, 236]}, "seebeck_coefficient_with_scattering_by_density_of_states_microvolt_per_K": {"300 K": [599, 402, 213, 64], "600 K": [702, 503, 307, 122], "900 K": [759, 561, 363, 170]}, "seebeck_coefficient_by_axis_microvolt_per_K": {"best conducting": {"300 K": [677, 479, 286, 126], "600 K": [774, 576, 378, 189], "900 K": [823, 624, 426, 231]}, "second": {"300 K": [671, 473, 281, 119], "600 K": [771, 573, 376, 188], "900 K": [830, 632, 434, 241]}, "third": {"300 K": [698, 500, 306, 133], "600 K": [782, 584, 386, 192], "900 K": [830, 632, 433, 238]}}, "conductivity_over_relaxation_time_1e18_per_ohm_m_s": {"300 K": [0.011, 0.11, 1.1, 10], "600 K": [0.0087, 0.087, 0.87, 7.9], "900 K": [0.0062, 0.062, 0.62, 5.7]}, "conductivity_over_relaxation_time_by_axis_1e18_per_ohm_m_s": {"best conducting": {"300 K": [0.014, 0.14, 1.4, 12], "600 K": [0.01, 0.1, 1.0, 9.4], "900 K": [0.0073, 0.073, 0.73, 6.7]}, "second": {"300 K": [0.011, 0.11, 1.1, 9.7], "600 K": [0.0082, 0.081, 0.8, 7.2], "900 K": [0.0058, 0.058, 0.57, 5.3]}, "third": {"300 K": [0.0089, 0.089, 0.9, 9.4], "600 K": [0.0076, 0.076, 0.76, 7.1], "900 K": [0.0055, 0.055, 0.55, 5.1]}}, "fermi_level_below_the_valence_band_top_eV": {"300 K": [-0.13, -0.07, -0.01, 0.08], "600 K": [-0.34, -0.22, -0.1, 0.04], "900 K": [-0.57, -0.39, -0.22, -0.03]}, "conductivity_mass_in_electron_masses": {"300 K": [2.5, 2.5, 2.5, 2.7], "600 K": [3.2, 3.2, 3.3, 3.6], "900 K": [4.5, 4.5, 4.6, 4.9]}, "seebeck_mass_in_electron_masses": {"300 K": [4.3, 4.3, 4.4, 4.8], "600 K": [4.4, 4.4, 4.4, 4.4], "900 K": [4.4, 4.4, 4.4, 4.4]}, "highest_power_factor_over_relaxation_time_1e10_W_per_m_K2_s": {"300 K": 17, "600 K": 28, "900 K": 32}, "doping_at_that_power_factor_per_cm3": {"300 K": 9e+20, "600 K": 1e+21, "900 K": 1e+21}, "seebeck_coefficient_at_that_power_factor_microvolt_per_K": {"300 K": 131, "600 K": 190, "900 K": 236}, "gap_of_these_bands_eV": 3.68}, "ground_state": {"method": "r²SCAN", "program": "dft", "energy_above_hull_meV_per_atom": 8, "magnetic_order": "none"}, "notes_on_the_results": {"notes": ["The bands are r²SCAN's, corrected by a fit to HSE06's own levels at 51 k-points. Near the edges the fit misses a point that is left out of it by about 8 meV, on average.", "The bands have a gap of 3.68 eV, against a gap of 2.77 eV in r²SCAN with spin–orbit coupling.", "Within 0.3 eV of their top, the valence bands have maxima at the zone-boundary point k = (0.5, 0, 0.5) (one valley, shared by 2 bands), at Γ (one valley, 0.07 eV lower), at the zone-boundary point k = (0, 0.5, 0) (one valley, 0.18 eV lower), at a point near k = (0.21, 0, 0.01) (2 valleys, 0.18 eV lower) and further off at other points. Here k is in the reciprocal axes of the conventional cell. Valleys with a barrier of under 15 meV between them count as one. Where two bands cross, the interpolation can make the crossing look like a valley.", "The sums count the calculated bands' states within 1.2 eV of the band edges, with BoltzTraP2's limit on the Fermi function's argument (fd._FD_XMAX) set to 60. For the second set, our script finds the mean squared velocity at each energy in bins of 0.005 meV, on up to eight randomly shifted k-meshes.", "BoltzTraP2 interpolated the bands from 590 k-points that symmetry leaves distinct, and misses further points near the edges by about 1 meV. The crystal's lattice planes lie up to 8.0 Å apart, so each k-point near a band edge was put on a line of 12 across the zone, at right angles to those planes. As a check, the sums were repeated with lines of half as many, and with a Fourier series that is smoother from one line to the next, each time with other random shifts. That changes the given tables of Seebeck coefficients and conductivities by 4% or less, with a coefficient's size taken as at least 86 μV/K and at most 500.", "The highest power factor is sought among the dopings of 10¹⁷ to 10²¹ per cm³ that give the coefficient the carriers' own sign, and leave the Fermi level within 0.5 eV of the gap. At 600 and 900 K it is still rising at one of those limits."]}, "run_times": {"this_property": ["r²SCAN+SOC single point with band energies, 5 runs (20 atoms, 36 k-points): from 21 s (bands at 9 k-points) to 52 s (bands at 65 k-points) on 16 vCPUs, summing to 3.7 min.", "Gaussian-process model of a hybrid's correction to the bands, 4 runs: 2 s each on 4 vCPUs (AMD EPYC), summing to 8 s.", "HSE06+SOC single point with band energies, 4 runs (20 atoms, 16 k-points, light settings): from 3.0 min (bands at 12 k-points) to 3.4 min (bands at 9 k-points) on 16 vCPUs, summing to 13 min.", "r²SCAN+SOC single point with band energies, 5 runs (20 atoms, 36 k-points): from 85 s to 5.4 min (both of those: bands at 81 k-points) on 16 vCPUs (Intel Xeon), summing to 16 min.", "BoltzTraP2, band interpolation and Boltzmann transport, 3 runs (20 atoms, 40 bands): from 48 s to 51 s (both of those: 590 irreducible k-points) on 4 vCPUs (AMD EPYC), summing to 2.5 min.", "BoltzTraP2, band interpolation and search for valleys (20 atoms, 40 bands, 192 irreducible k-points): 4 s on 4 vCPUs (AMD EPYC).", "Together these used 8.8 vCPU-hours."]}}